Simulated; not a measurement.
{"formula": "BeSiAsP", "space_group": "Cc", "property": "point defect", "of": {"defect": "Li on Be's site"}, "method": {"name": "r²SCAN supercell at one k-point, searched from several starting structures in PBEsol, corrected for its size, and set against HSE06's band edges", "program": "VASP 6.6.1, with our DFT code for the band edges and the permittivity, and pydefect 0.10.1 for the correction", "known_error": "Twenty-four acceptors' levels were 0.26 eV from measured ones on average, and mostly too deep; formation energies were 0.5 eV off for Schottky and Frenkel pairs, nearly all in halides, and a like calculation of neutral oxygen vacancies was 0.8 eV off."}, "notes": ["Charges from +1 to −1 were calculated, in a supercell of 48 atoms whose images lie 9.8 Å apart. There, at one mean-value k-point, away from Γ, VASP relaxed six defect structures with PBEsol, and then, with r²SCAN, the best at each charge that the defect held. A relaxation stops, often at its first step in the second functional, once it is predicted to gain under 4 meV more in the first or 8 meV in the second, and that gain is counted. One that runs out of steps may have up to 50 meV left. The size correction (after Kumagai and Oba) uses a static permittivity of 10.1 to 10.5 by axis.", "Only the nearest neighbours are listed, so longer bonds may be left out.", "The remaining notes are on the crystal's structure and ground state.", "The gap in r²SCAN is typically 20 to 30% too narrow, by our tests."], "values": {"host_band_gap_eV": 1.71, "stable_charges": [0, -1], "transition_levels": [{"charges": "0/-1", "above_valence_band_eV": 0.05, "below_conduction_band_eV": 1.66, "kind": "shallow acceptor"}], "formation_energy_with_fermi_level_at_valence_band_top_eV": {"0": 1.75, "-1": 1.8}, "formation_energy_with_fermi_level_in_mid_gap_eV": 0.94, "growth_for_these_energies": {"favours_the_defect": "most", "chemical_potentials_from_elements_at_0_K_eV": {"Li": -1.17, "Be": -0.82}, "in_equilibrium_with": ["solid BeSiP₂ from the Materials Project", "solid SiAs (structure by analogy)", "solid Li₃Si₃As₇ (structure by analogy)", "solid Li₂SiAs₂ from our own calculations"]}}, "structure": {"cell": {"a": 7.39, "b": 7.39, "c": 6.372, "beta": 125.22}, "sites": [["Be", "4a", 0, 0.133, 0], ["Si", "4a", 0.0134, 0.3807, 0.4999], ["As", "4a", 0.1241, 0.1164, 0.7501], ["P", "4a", 0.1392, 0.3685, 0.2499]], "relaxed_in": "r²SCAN", "starting_structure": "a calculated one from the Open Quantum Materials Database"}, "ground_state": {"method": "r²SCAN", "program": "our DFT code", "energy_above_hull_meV_per_atom": 4, "magnetic_order": "none"}, "notes_on_the_results": {"notes": ["Aligned by the mean electrostatic potential, HSE06's valence-band top lies 0.28 eV below r²SCAN's, and its conduction-band bottom 0.08 eV above r²SCAN's, whose gap is 1.35 eV with the supercell's settings. Unless it is said below, a deep level stays put while those edges move, so its depth changes by that edge's shift.", "The level (0/−1) is shallow: no deeper state of its hole was found by a search that began in PBEsol, and a hydrogen-like model with a calculated band mass of 0.36 free-electron masses binds it by roughly 0.047 eV.", "At a charge of −1, it has 2 P at 2.31 Å and 2 As at 2.38 Å, where Be had 2 P at 2.18 Å and 2 As at 2.25 Å.", "These energies put the crystal 4 meV per atom above its competing phases of other formulas, which is within the functional's error, so it is taken as level with them, which narrows the chemical potentials' range or fixes them."]}, "run_times": {"this_property": ["Our DFT code, r²SCAN single point (8 atoms, 75 k-points): 9 s on 4 vCPUs (AMD EPYC).", "Our DFT code, HSE06 single point with band energies, 2 runs (8 atoms, 5×5×5 k-mesh): 47 s (bands at 1 k-point) and 58 s (bands at 2 k-points) on 16 vCPUs (AMD EPYC).", "Our DFT code, r²SCAN single point with band energies (8 atoms, 128 k-points, bands at 4 k-points): 12 s on 4 vCPUs (AMD EPYC).", "Our DFT code, r²SCAN DFPT Γ-point phonons, permittivity and Born charges with their ground state (8 atoms, 147 k-points, 686-point k-mesh for the density and further k-points of its own for the field's response): 75 s on 16 vCPUs (AMD EPYC).", "pydefect, finite-size charge corrections, 5 runs: 2 s each on 4 vCPUs (Intel Xeon), summing to 10 s.", "Its runs, timed or not, include those on the perfect crystal, and any on an element, but not those behind its hull of competing phases."]}}